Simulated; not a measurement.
{"formula": "SiC", "crystal": "3C-SiC", "space_group": "F-43m", "property": "how much a point defect lowers the lattice thermal conductivity", "of": {"defect": "Pb on Si's site", "site": "4a (0, 0, 0)", "charge": 0, "unpaired_electrons": 0, "guest's_distance_from_that_site_in_r²SCAN_Å": 0.0, "masses_amu": {"Pb": 207.2, "Si": 28.1}, "1e20_per_cm3_as_percent_of_the_atoms": 0.1}, "series": ["Defects on Si's site in 3C-SiC, at a charge of 0, as scatterers of heat", "Pb on Si's site in 3C-SiC, at each charge, as a scatterer of heat", "Pb on Si's site in different crystals, at a charge of 0, as a scatterer of heat"], "method": {"programs": "VASP 6.6.1 for the forces, phono3py 4.13 for three-phonon scattering and the Boltzmann equation, FourPhonon 1.3 for four-phonon scattering, and our own scripts for the sum over the three lowest branches, isotope scattering (by Tamura's formula), relaxations, force constants and T-matrix", "steps": ["The defect's spin and starting structure were taken from a separate search of ours in VASP, among several structures. By that search's energies in r²SCAN, set against HSE06's band edges, this is its stable charge for Fermi levels from 0 to 2.23 eV above the valence-band top, in a gap of 2.23 eV.", "It was relaxed in r²SCAN in supercells of 64 and 216 sites, and from r²SCAN's structure in HSE06 and in PBEsol in 64, each at that method's own lattice constants. Since one k-point can distort a defect in the small supercell, r²SCAN relaxed it there with 4 symmetric ones, and the force that one alone then leaves was taken out of the other two methods' relaxations. Its distances and stretching constants are given for the large supercell in r²SCAN, and for the small one in the other two.", "In each of those, force constants were calculated for the guest and its first neighbours, and for any far-moved or spin-bearing atoms and their neighbours, by moves of ±0.02 Å, with symmetry used for equivalent atoms. In r²SCAN's small supercell that was done for the nearest 17 atoms, out to about the second neighbours, and every method takes the outer ones' part from there. HSE06 and PBEsol take the change from the small supercell to the large one from r²SCAN. Further out, to about 8 Å, the change in the force constants comes from the defect's strain and the pure crystal's third-order constants.", "Each phonon's rate of scattering is the T-matrix's, which holds to all orders for one defect in an endless crystal (after Mingo and others, 2010). It's averaged over the defect's orientations, multiplied by the concentration, and added to the phonon's other rates. A rate that is given for a frequency is a weighted mean over the phonons within about 12% of it, each scaled to it as the fourth power (or within about 20% and as the square, for the pure crystal's). So near a sharp resonance it can be far from the rate at that very frequency. Mass and bonds interfere, so their separate parts don't add up to the whole. A resonance here is a frequency at which one scattering channel's phase shift rises through an odd multiple of π/2, where that channel scatters as strongly as it can. It may be sharp or very broad, and is counted only if the shift goes on by at least 0.1π before it falls back. The shifts are found with the crystal's spectrum smoothed over about 0.2% of its highest frequency, so a resonance that needs a sharper feature of that spectrum, such as a flat band's edge, isn't counted. In 200 tests on coarser grids of frequencies and wavevectors, 96% gave the same result within 3%. In the others the lowest resonance moved by up to 60%, or was found on only one grid.", "The pure crystal was relaxed in each method, at 0 K and with no thermal expansion. HSE06's was relaxed in r²SCAN with the hybrid's change in the forces and stress added, as found in a supercell of 64 atoms.", "Its harmonic force constants come from moving each atom by ±0.02 Å, in r²SCAN in a supercell of 216 atoms. HSE06's and PBEsol's are those, plus the method's own difference from r²SCAN in 64 atoms. Each supercell has one k-point, away from Γ, and a cutoff of 420 eV. The dipoles' long-range part has VASP's Born charges in PBEsol, and the electronic permittivity in r²SCAN from our DFT code. It's multiplied by 1.02 in HSE06 and 0.92 in PBEsol, as fitted to their distant force constants.", "Its third- and fourth-order constants were fitted to the forces in small, randomly shaken supercells, in r²SCAN and in PBEsol. HSE06 has no fit of its own. It takes r²SCAN's, with the third order multiplied by 1.02, the ratio of the two methods' cubic forces in one shaken supercell.", "The conductivity is the lattice's alone, with three-phonon, four-phonon and natural isotope scattering, and is a mean over directions unless one is named. Relaxation times were summed over a mesh of 29,791 wavevectors, except in the three lowest branches, which our own script summed over 6,000 distinct ones that crowd towards Γ. There the three- and four-phonon rates are interpolated, with the three-phonon ones near Γ calculated on meshes two and four times as fine. For longer waves than were calculated, both are taken to fall as the square of the frequency. What the full solution of the Boltzmann equation adds to the relaxation times' result was taken from a mesh of 9,261 wavevectors, and the tunnelling between branches was added."], "known_error": "This method missed our pass mark against measurements at 300 K. For 11 impurities that give few free carriers, r²SCAN's added thermal resistivity is typically off by a factor of 1.6, either way, where the mark was 1.5. The worst three are off by 2.5 to 3, and the conductivity itself typically by 22%. Of 21 pairs of their samples that differ clearly, 15 are in the right order. A twelfth impurity gave no result. The change in the force constants is cut off beyond the nearest atoms, in every method alike. Against r²SCAN's own forces for a frozen sound wave, on ten dopants, that put the bonds' part of the scattering off by about 10% in the middle of the acoustic band, and by a typical factor of 1.5 (2.7 at worst) at the lowest frequencies tested, either way. Against published calculations of 12 defects, r²SCAN's added resistivity is within 40% for nine. For three shallow dopants it's about two to four times smaller than theirs, which we haven't explained."}, "results": {"r²SCAN": {"mean_conductivity_at_300_K_W_per_m_K": {"pure": 477, "1e17 per cm³": 472, "1e18 per cm³": 442, "1e19 per cm³": 343, "1e20 per cm³": 156, "1e21 per cm³": 35.8}, "defects_per_cm3_that_lower_it_by": {"a tenth": 1.6e+18, "half": 3.8e+19}, "with_1e20_defects_per_cm3": {"fall_at_300_K_percent": 67, "added_thermal_resistivity_at_300_K_m_K_per_kW": 4.3, "conductivity_at_300_K_with_part_of_the_scattering_W_per_m_K": {"the change of mass alone": 151, "the change of the bonds alone": 335}, "other_conductivities_W_per_m_K": {"at 200 K": {"pure": 921, "with_defects": 184}, "at 400 K": {"pure": 317, "with_defects": 133}, "at 600 K": {"pure": 190, "with_defects": 101}, "with boundaries that limit free paths to 20 nm, at 300 K": {"pure": 37.9, "with_defects": 31.3}, "with boundaries that limit free paths to 100 nm, at 300 K": {"pure": 115, "with_defects": 70.5}, "with boundaries that limit free paths to 1000 nm, at 300 K": {"pure": 282, "with_defects": 109}}, "below_which_half_of_the_heat_is_carried_by_relaxation_times_at_300_K": {"frequency_THz": {"pure": 5.7}, "free_path_nm": {"pure": 470}}, "mean_scattering_rates_of_phonons_at_300_K_per_ns": {"2 THz": {"by_the_defects": 6.3, "by_their_mass_alone": 4.6, "by_their_bonds_alone": 0.024, "in_the_pure_crystal": 1.9}, "3 THz": {"by_the_defects": 290, "by_their_mass_alone": 69, "by_their_bonds_alone": 0.16, "in_the_pure_crystal": 9.2}, "4 THz": {"by_the_defects": 370, "by_their_mass_alone": 900, "by_their_bonds_alone": 0.78, "in_the_pure_crystal": 8.1}, "6 THz": {"by_the_defects": 65, "by_their_mass_alone": 120, "by_their_bonds_alone": 12, "in_the_pure_crystal": 25}, "8 THz": {"by_the_defects": 61, "by_their_mass_alone": 63, "by_their_bonds_alone": 89, "in_the_pure_crystal": 28}, "12 THz": {"by_the_defects": 68, "by_their_mass_alone": 63, "by_their_bonds_alone": 31, "in_the_pure_crystal": 100}}}, "lowest_resonance": {"frequency_THz": 3.4}, "the_guest's_neighbours": [{"to": "4 C", "distance_Å": 2.15, "stretching_constant_eV_per_Å2": 11.5}], "Si's_neighbours_in_the_pure_crystal": [{"to": "4 C", "distance_Å": 1.89, "stretching_constant_eV_per_Å2": 10.0}], "principal_stiffnesses_against_moving_that_atom_alone_eV_per_Å2": {"Pb": [23.6, 23.6, 23.6], "Si in the pure crystal": [26.3, 26.3, 26.3]}}, "HSE06": {"mean_conductivity_at_300_K_W_per_m_K": {"pure": 517, "1e17 per cm³": 511, "1e18 per cm³": 478, "1e19 per cm³": 366, "1e20 per cm³": 162, "1e21 per cm³": 36.8}, "defects_per_cm3_that_lower_it_by": {"a tenth": 1.5e+18, "half": 3.5e+19}, "with_1e20_defects_per_cm3": {"fall_at_300_K_percent": 69, "added_thermal_resistivity_at_300_K_m_K_per_kW": 4.2, "conductivity_at_300_K_with_part_of_the_scattering_W_per_m_K": {"the change of mass alone": 157, "the change of the bonds alone": 360}, "other_conductivities_W_per_m_K": {"at 200 K": {"pure": 986, "with_defects": 189}, "at 400 K": {"pure": 344, "with_defects": 139}, "at 600 K": {"pure": 207, "with_defects": 107}, "with boundaries that limit free paths to 20 nm, at 300 K": {"pure": 39.1, "with_defects": 32.2}, "with boundaries that limit free paths to 100 nm, at 300 K": {"pure": 121, "with_defects": 73.3}, "with boundaries that limit free paths to 1000 nm, at 300 K": {"pure": 305, "with_defects": 114}}, "below_which_half_of_the_heat_is_carried_by_relaxation_times_at_300_K": {"frequency_THz": {"pure": 5.8}, "free_path_nm": {"pure": 510}}, "mean_scattering_rates_of_phonons_at_300_K_per_ns": {"2 THz": {"by_the_defects": 6.3, "by_their_mass_alone": 4.6, "by_their_bonds_alone": 0.023, "in_the_pure_crystal": 1.9}, "3 THz": {"by_the_defects": 280, "by_their_mass_alone": 69, "by_their_bonds_alone": 0.15, "in_the_pure_crystal": 8.5}, "4 THz": {"by_the_defects": 390, "by_their_mass_alone": 880, "by_their_bonds_alone": 0.76, "in_the_pure_crystal": 7.4}, "6 THz": {"by_the_defects": 67, "by_their_mass_alone": 120, "by_their_bonds_alone": 11, "in_the_pure_crystal": 22}, "8 THz": {"by_the_defects": 62, "by_their_mass_alone": 64, "by_their_bonds_alone": 84, "in_the_pure_crystal": 28}, "12 THz": {"by_the_defects": 68, "by_their_mass_alone": 64, "by_their_bonds_alone": 31, "in_the_pure_crystal": 91}}}, "lowest_resonance": {"frequency_THz": 3.4}, "the_guest's_neighbours": [{"to": "4 C", "distance_Å": 2.13, "stretching_constant_eV_per_Å2": 12.5}], "Si's_neighbours_in_the_pure_crystal": [{"to": "4 C", "distance_Å": 1.88, "stretching_constant_eV_per_Å2": 10.5}], "principal_stiffnesses_against_moving_that_atom_alone_eV_per_Å2": {"Pb": [24.3, 24.3, 24.3], "Si in the pure crystal": [27.0, 27.0, 27.0]}}, "PBEsol": {"mean_conductivity_at_300_K_W_per_m_K": {"pure": 463, "1e17 per cm³": 457, "1e18 per cm³": 428, "1e19 per cm³": 331, "1e20 per cm³": 150, "1e21 per cm³": 34.7}, "defects_per_cm3_that_lower_it_by": {"a tenth": 1.6e+18, "half": 3.7e+19}, "with_1e20_defects_per_cm3": {"fall_at_300_K_percent": 68, "added_thermal_resistivity_at_300_K_m_K_per_kW": 4.5, "conductivity_at_300_K_with_part_of_the_scattering_W_per_m_K": {"the change of mass alone": 145, "the change of the bonds alone": 325}, "other_conductivities_W_per_m_K": {"at 200 K": {"pure": 892, "with_defects": 178}, "at 400 K": {"pure": 306, "with_defects": 127}, "at 600 K": {"pure": 182, "with_defects": 96.3}, "with boundaries that limit free paths to 20 nm, at 300 K": {"pure": 37.5, "with_defects": 30.9}, "with boundaries that limit free paths to 100 nm, at 300 K": {"pure": 113, "with_defects": 69.4}, "with boundaries that limit free paths to 1000 nm, at 300 K": {"pure": 279, "with_defects": 107}}, "below_which_half_of_the_heat_is_carried_by_relaxation_times_at_300_K": {"frequency_THz": {"pure": 5.5}, "free_path_nm": {"pure": 510}}, "mean_scattering_rates_of_phonons_at_300_K_per_ns": {"2 THz": {"by_the_defects": 8.1, "by_their_mass_alone": 5.6, "by_their_bonds_alone": 0.028, "in_the_pure_crystal": 2.6}, "3 THz": {"by_the_defects": 560, "by_their_mass_alone": 100, "by_their_bonds_alone": 0.2, "in_the_pure_crystal": 8.7}, "4 THz": {"by_the_defects": 230, "by_their_mass_alone": 810, "by_their_bonds_alone": 1.0, "in_the_pure_crystal": 7.2}, "6 THz": {"by_the_defects": 59, "by_their_mass_alone": 100, "by_their_bonds_alone": 17, "in_the_pure_crystal": 25}, "8 THz": {"by_the_defects": 67, "by_their_mass_alone": 63, "by_their_bonds_alone": 83, "in_the_pure_crystal": 32}, "12 THz": {"by_the_defects": 73, "by_their_mass_alone": 69, "by_their_bonds_alone": 23, "in_the_pure_crystal": 100}}}, "lowest_resonance": {"frequency_THz": 3.3}, "the_guest's_neighbours": [{"to": "4 C", "distance_Å": 2.14, "stretching_constant_eV_per_Å2": 11.6}], "Si's_neighbours_in_the_pure_crystal": [{"to": "4 C", "distance_Å": 1.89, "stretching_constant_eV_per_Å2": 10.1}], "principal_stiffnesses_against_moving_that_atom_alone_eV_per_Å2": {"Pb": [22.3, 22.3, 22.3], "Si in the pure crystal": [25.2, 25.2, 25.2]}}}, "agreement": "At 300 K, 1e20 of these defects per cm³ lower the mean conductivity by 67% in r²SCAN, 69% in HSE06 and 68% in PBEsol. So the methods agree closely on the added resistivity, whose largest value is 1.06 times the smallest. Beside that of the Si that it replaces, the guest's mean stiffness is 10% lower in r²SCAN, 10% lower in HSE06 and 11% lower in PBEsol. In every method the change of mass alone scatters more than that of the bonds. The lowest resonance is at 3.4 THz in r²SCAN, 3.4 THz in HSE06 and 3.3 THz in PBEsol.", "structure": {"host": {"cell_in_Å": {"r²SCAN": {"a": 4.354}, "HSE06": {"a": 4.344}, "PBEsol": {"a": 4.358}}, "sites_in_r²SCAN": [["Si", "4a", 0.0, 0.0, 0.0], ["C", "4c", 0.25, 0.25, 0.25]], "starting_structure": "a measured one from the Crystallography Open Database"}, "the_guest's_place_in_r²SCAN_as_fractions_of_the_cell": [0.0, 0.0, 0.0], "nearby_atoms_in_r²SCAN_in_Å_from_the_guest_with_x_along_a_and_y_in_the_plane_of_a_and_b": [["Pb", 0.0, 0.0, 0.0], ["C", 1.24, 1.24, 1.24], ["C", -1.24, -1.24, 1.24], ["C", -1.24, 1.24, -1.24], ["C", 1.24, -1.24, -1.24], ["Si", 2.22, 2.22, 0.01], ["Si", -2.22, -2.22, 0.01], ["Si", -2.22, 0.01, -2.22], ["Si", -0.01, 2.22, -2.22], ["Si", 2.22, 0.01, 2.22], ["Si", -0.01, -2.22, 2.22], ["Si", 2.22, -2.22, -0.01], ["Si", 0.01, -2.22, -2.22], ["Si", 2.22, -0.01, -2.22], ["Si", -2.22, 2.22, -0.01], ["Si", -2.22, -0.01, 2.22], ["Si", 0.01, 2.22, 2.22]]}, "notes": {"on all the methods": ["These values are for this defect alone, spread at random, with no clusters or precipitates. The higher concentrations may be far more than the crystal can dissolve.", "Spin–orbit coupling is left out.", "In r²SCAN, the added resistivity at 1e20 per cm³ changes by 7.4% without the finest mesh of wavevectors, by relaxation times, and by 0.54% if the second neighbours' own force constants come from the strain alone.", "In the small supercell, one k-point leaves a force of up to 0.16 eV/Å in r²SCAN on the structure that was relaxed with several. So the defect feels its periodic images strongly there, and the other methods' differences from r²SCAN are less sure.", "The pure crystal's own force constants and scattering rates were calculated once beforehand, in 93 core-hours, which the runs below leave out."]}, "run_times": ["r²SCAN relaxation in VASP, 2 runs (64 to 216 atoms): 244 to 563 s each on 32 vCPUs (AMD EPYC).", "r²SCAN relaxation in VASP (64 atoms): 51 s on 16 vCPUs (AMD EPYC).", "r²SCAN force constants in VASP (64 atoms): 451 s on 16 vCPUs (Intel Xeon).", "the change in the force constants, and the supercell's stability, 4 runs: 2 s each on 4 vCPUs (AMD EPYC).", "r²SCAN force constants in VASP, 2 runs (216 atoms): 927 to 1,634 s each on 32 vCPUs (AMD EPYC).", "the T-matrix, and the Boltzmann equation in phono3py, 3 runs: 276 to 579 s each on 16 vCPUs (AMD EPYC, Intel Xeon).", "the scattering's phase shifts, for any resonances, 3 runs: 66 to 92 s each on 16 vCPUs (AMD EPYC).", "HSE06 relaxation in VASP (64 atoms): 266 s on 16 vCPUs (AMD EPYC).", "HSE06 force constants in VASP (64 atoms): 554 s on 16 vCPUs (Intel Xeon).", "PBEsol relaxation in VASP (64 atoms): 87 s on 16 vCPUs (AMD EPYC).", "PBEsol force constants in VASP (64 atoms): 113 s on 16 vCPUs (AMD EPYC)."]}